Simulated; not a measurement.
{"material": "amorphous SiO₂/largely crystalline HfO₂ with an oxide layer of 50% Ca and 50% La", "family": "dipole layers between amorphous silica and largely crystalline hafnia", "design": {"dopant": "Ca", "codopant": "La", "share": 50}, "added_cations_1e14_per_cm2": {"Ca": 3.63, "La": 3.63}, "method": "Learned potentials made this structure. NEP89 quenched the two films, and PET-MAD relaxed them, and then, with every mass set to 25 u, melted the middle of the stack at 5000 K, held it at 3200 K for 4.5 ps, cooled it to 1400 K in 9 ps and then to 100 K, and relaxed it. r²SCAN at 500 eV (PAW, Γ point, dipole correction) then relaxed it for up to 12 steps, towards 0.12 eV/Å. Atoms tagged 0 stayed where the potentials put them, and those tagged 2 moved as one body. The undoped stacks' and crystalline oxides' values were calculated beforehand in the DFT code, with the same PAW files. A threshold shift is the vacuum step of a blank, which is the same stack with a layer of HfO₂, less this stack's.", "check_against_measurements": "This method missed its check: for six elements, differences between mean shifts were 0.32 V off, where 0.25 was allowed and predicting no change gives 0.44. That supports a large change's direction, and not its size. The other quantities are unchecked. No measured shift was compared for Ca.", "limits": "There is no silicon channel, gate metal or fixed charge, and the layer was put at the interface by hand. The potentials have no explicit long-range electrostatics. PET-MAD's energies favour large dipoles more than r²SCAN's do, so it probably exaggerates differences between layers. The slab's free faces can set its gap. The melt's height is fixed by an assumed volume for each oxide, which the added thickness mostly repeats.", "note": "This is one small glass. Its step scatters from glass to glass by 0.6 to 1.2 V, depending on the layer, so only the mean of many is a prediction. A state's shares are as the DFT code divides it among the atoms, and another division would give other shares.", "zero_of_the_shifts": "The blank only adds HfO₂ to HfO₂, which should shift nothing, yet its vacuum step lies 0.26 ± 0.05 V from that of the stack with no layer, for an unknown cause. So the zero of these shifts is unsure by about that much, and those from the blank were mostly more negative than the measured ones.", "threshold_shift_of_all_cells_V": {"mean": -0.722, "standard_error": 0.076, "cells": 127, "mean_from_the_stack_with_no_layer": -0.454}, "r2SCAN": {"vacuum_step_hafnia_less_silica_eV": -0.911, "slab_gap_eV": 4.051, "highest_filled_state_shares": {"O": 0.95, "Si": 0.02, "Hf": 0.0, "Ca": 0.01, "La": 0.02}, "lowest_empty_state_shares": {"O": 0.4, "Si": 0.0, "Hf": 0.6, "Ca": 0.0, "La": 0.0}, "threshold_shift_V": -0.478, "largest_force_left_eV_per_angstrom": 0.087, "dopants": {"Ca": {"effective_coordination_number": 5.38, "oxygen_bond_angstrom": 2.338, "share_of_its_oxygens_on_Si": 0.17, "share_of_its_oxygens_on_Hf": 0.78}, "La": {"effective_coordination_number": 5.22, "oxygen_bond_angstrom": 2.416, "share_of_its_oxygens_on_Si": 0.33, "share_of_its_oxygens_on_Hf": 0.61}}, "Si_O_Si_bridges": 45, "oxygens_on_one_Si": 6, "O_O_bonds": 0}, "structure_from_the_learned_potentials": {"cell_angstrom": [10.5, 10.5, 29.0], "elements": "O O O Si O O Si Si O O O O O O Si O O Si Si O O O Si O O Si Si Si Si O O O Si Si O O O O O O O O O Si O Si O O O O O O Si Si Si O Si O Si O Si O O Si O Si Si O O O O O O O Hf O O O Hf O O O Hf O O O O Hf Hf Hf O Hf Hf Hf O Hf Hf O Hf O Hf Hf O O O Hf Hf O O O O O Hf O O O Hf O O O Hf Hf O Hf O Hf Hf O O O O O O O O O Hf O O O O O O O O Ca Ca O Ca O La O O Ca O La La La O O O O", "tags": "001010111011001110000110000011110101011110001100110011000111111100001100212122211211121222112121112111212212211112122212222121111112221122221212111111111111111111", "positions_angstrom": [[1.993, 1.491, 8.877], [4.124, 2.274, 7.48], [4.108, 8.323, 12.703], [9.264, 4.665, 5.956], [7.66, 1.338, 9.938], [5.684, 2.677, 5.449], [4.687, 10.075, 9.586], [4.377, 4.166, 10.884], [9.339, 0.672, 13.282], [8.797, 4.752, 7.511], [7.267, 8.145, 12.305], [1.268, 5.735, 9.662], [2.145, 7.383, 7.941], [10.11, 0.345, 8.633], [6.776, 5.673, 10.398], [9.845, 7.927, 12.679], [3.699, 3.637, 9.532], [0.971, 0.713, 7.87], [4.201, 2.12, 5.875], [4.209, 0.537, 5.513], [8.827, 8.846, 5.966], [5.603, 3.121, 11.276], [8.558, 0.134, 9.222], [0.707, 1.694, 6.587], [6.186, 9.282, 5.945], [2.077, 8.446, 6.708], [9.853, 7.606, 6.276], [4.667, 9.713, 6.333], [6.304, 1.657, 10.88], [3.279, 0.281, 13.265], [8.033, 5.252, 11.358], [6.667, 4.684, 9.11], [0.854, 7.152, 8.905], [9.136, 4.05, 11.206], [7.365, 2.613, 7.58], [7.201, 7.127, 9.889], [4.688, 10.034, 7.922], [3.402, 9.735, 10.541], [1.473, 6.571, 12.152], [0.546, 8.111, 10.183], [1.552, 9.192, 12.358], [10.065, 7.369, 7.902], [2.804, 2.816, 5.302], [7.881, 3.848, 8.498], [5.074, 1.089, 10.013], [8.152, 1.714, 13.126], [1.689, 9.894, 7.312], [1.978, 3.761, 7.579], [0.193, 4.366, 11.544], [8.53, 9.435, 10.331], [3.549, 8.567, 6.032], [7.71, 10.076, 7.969], [3.207, 9.572, 12.221], [1.522, 5.246, 11.209], [2.926, 2.761, 8.448], [8.186, 3.61, 5.283], [1.425, 3.113, 6.193], [5.897, 9.219, 10.219], [8.4, 7.834, 13.458], [7.642, 2.283, 14.567], [7.241, 8.518, 10.716], [8.693, 3.021, 12.336], [6.828, 1.112, 12.323], [0.696, 7.957, 11.79], [9.304, 6.249, 5.54], [7.235, 2.443, 5.958], [7.643, 9.903, 6.358], [7.726, 0.898, 5.667], [8.958, 3.517, 9.688], [2.945, 4.53, 11.66], [0.268, 4.088, 5.623], [0.856, 7.983, 5.724], [8.282, 4.847, 23.664], [9.472, 8.339, 20.06], [1.738, 3.094, 23.288], [5.178, 1.342, 16.174], [8.28, 1.348, 23.66], [0.266, 10.095, 21.903], [9.653, 8.344, 22.19], [4.128, 1.436, 20.031], [4.06, 8.376, 20.083], [0.264, 3.096, 21.901], [1.615, 6.595, 15.786], [9.608, 0.972, 16.235], [9.495, 4.797, 20.028], [2.989, 10.102, 21.705], [4.2, 4.81, 20.076], [1.739, 10.095, 23.291], [1.739, 6.594, 23.284], [6.989, 6.594, 23.292], [4.079, 3.282, 17.939], [2.736, 3.201, 19.569], [4.405, 8.347, 22.187], [2.553, 10.14, 19.572], [3.033, 8.347, 23.657], [8.075, 9.87, 19.498], [8.167, 6.594, 19.692], [6.956, 5.008, 19.642], [6.986, 3.094, 23.289], [2.822, 8.141, 15.306], [8.221, 3.157, 19.529], [0.233, 4.89, 18.204], [0.59, 1.346, 23.717], [5.897, 8.626, 15.895], [3.033, 4.844, 23.655], [9.652, 1.345, 22.189], [0.537, 1.523, 17.491], [5.842, 8.349, 23.717], [5.515, 3.094, 21.899], [6.588, 2.816, 18.453], [8.959, 1.281, 19.88], [0.101, 5.117, 16.04], [5.088, 1.405, 18.153], [2.991, 6.596, 21.701], [1.578, 1.52, 19.522], [5.517, 6.597, 21.902], [4.4, 1.344, 22.189], [0.592, 4.848, 23.714], [0.969, 10.131, 18.079], [8.24, 10.095, 21.706], [6.988, 10.095, 23.289], [9.651, 4.845, 22.19], [8.283, 8.345, 23.662], [5.498, 4.783, 18.282], [0.592, 8.342, 23.715], [2.943, 6.649, 19.563], [0.135, 8.316, 18.127], [3.741, 10.284, 17.977], [1.566, 6.577, 17.786], [1.617, 8.28, 19.614], [6.57, 0.074, 18.368], [8.239, 6.595, 21.706], [0.267, 6.594, 21.895], [5.841, 4.845, 23.714], [3.105, 5.388, 15.2], [6.946, 8.091, 19.408], [4.404, 4.845, 22.185], [5.839, 1.344, 23.715], [2.986, 3.091, 21.702], [3.032, 1.347, 23.665], [1.647, 4.937, 19.731], [8.237, 3.099, 21.705], [4.333, 6.431, 18.074], [5.519, 10.096, 21.896], [8.827, 9.308, 17.739], [3.673, 10.303, 15.471], [2.992, 3.231, 15.892], [9.334, 6.529, 18.044], [5.202, 8.534, 18.098], [9.386, 3.321, 17.856], [8.434, 4.274, 15.538], [8.097, 6.443, 14.256], [0.186, 8.12, 16.07], [7.983, 7.507, 16.33], [5.252, 5.567, 11.005], [7.374, 0.233, 15.914], [4.705, 7.104, 14.434], [0.323, 10.135, 14.594], [6.743, 5.32, 16.749], [1.793, 1.255, 15.952], [8.445, 8.98, 14.605], [1.532, 3.366, 17.713]]}, "structure_after_r2SCAN": {"cell_angstrom": [10.5, 10.5, 29.0], "elements": "O O O Si O O Si Si O O O O O O Si O O Si Si O O O Si O O Si Si Si Si O O O Si Si O O O O O O O O O Si O Si O O O O O O Si Si Si O Si O Si O Si O O Si O Si Si O O O O O O O Hf O O O Hf O O O Hf O O O O Hf Hf Hf O Hf Hf Hf O Hf Hf O Hf O Hf Hf O O O Hf Hf O O O O O Hf O O O Hf O O O Hf Hf O Hf O Hf Hf O O O O O O O O O Hf O O O O O O O O Ca Ca O Ca O La O O Ca O La La La O O O O", "tags": "001010111011001110000110000011110101011110001100110011000111111100001100212122211211121222112121112111212212211112122212222121111112221122221212111111111111111111", "positions_angstrom": [[1.993, 1.491, 8.877], [4.124, 2.274, 7.48], [4.074, 8.236, 12.507], [9.264, 4.665, 5.956], [7.619, 1.353, 9.895], [5.684, 2.677, 5.449], [4.651, 10.108, 9.555], [4.37, 4.2, 10.848], [9.328, 0.766, 13.011], [8.797, 4.752, 7.511], [7.22, 8.087, 12.166], [1.24, 5.735, 9.662], [2.145, 7.383, 7.941], [10.11, 0.345, 8.633], [6.753, 5.74, 10.296], [9.816, 7.966, 12.581], [3.693, 3.681, 9.497], [0.971, 0.713, 7.87], [4.201, 2.12, 5.875], [4.209, 0.537, 5.513], [8.827, 8.846, 5.966], [5.575, 3.146, 11.247], [8.553, 0.154, 9.214], [0.707, 1.694, 6.587], [6.186, 9.282, 5.945], [2.077, 8.446, 6.708], [9.853, 7.606, 6.276], [4.667, 9.713, 6.333], [6.245, 1.672, 10.819], [3.392, 0.275, 13.061], [8.07, 5.386, 11.205], [6.649, 4.689, 9.06], [0.854, 7.152, 8.905], [9.106, 4.117, 11.173], [7.365, 2.613, 7.58], [7.089, 7.194, 9.716], [4.688, 10.034, 7.922], [3.344, 9.704, 10.418], [1.417, 6.564, 12.159], [0.564, 8.133, 10.152], [1.56, 9.194, 12.306], [10.065, 7.369, 7.902], [2.804, 2.816, 5.302], [7.881, 3.848, 8.498], [4.993, 1.138, 9.967], [8.099, 1.756, 12.997], [1.689, 9.894, 7.312], [1.978, 3.761, 7.579], [0.172, 4.356, 11.539], [8.524, 9.436, 10.294], [3.549, 8.567, 6.032], [7.71, 10.076, 7.969], [3.22, 9.53, 12.094], [1.499, 5.248, 11.205], [2.926, 2.761, 8.448], [8.186, 3.61, 5.283], [1.425, 3.113, 6.193], [5.886, 9.33, 10.222], [8.356, 7.839, 13.313], [7.562, 2.247, 14.448], [7.205, 8.543, 10.612], [8.539, 3.188, 12.342], [6.773, 1.119, 12.245], [0.692, 7.968, 11.751], [9.304, 6.249, 5.54], [7.235, 2.443, 5.958], [7.643, 9.903, 6.358], [7.726, 0.898, 5.667], [8.947, 3.506, 9.685], [2.935, 4.549, 11.628], [0.268, 4.088, 5.623], [0.856, 7.983, 5.724], [8.149, 4.808, 23.349], [9.36, 8.288, 19.747], [1.605, 3.056, 22.973], [5.034, 1.334, 15.909], [8.147, 1.309, 23.345], [0.134, 10.057, 21.588], [9.52, 8.306, 21.874], [4.004, 1.414, 19.732], [3.934, 8.342, 19.776], [0.132, 3.058, 21.586], [1.535, 6.532, 15.47], [9.516, 0.957, 15.988], [9.389, 4.763, 19.717], [2.857, 10.064, 21.39], [4.09, 4.768, 19.762], [1.606, 10.057, 22.975], [1.606, 6.555, 22.969], [6.857, 6.556, 22.977], [3.974, 3.247, 17.636], [2.625, 3.167, 19.264], [4.272, 8.308, 21.872], [2.422, 10.093, 19.268], [2.9, 8.308, 23.341], [7.978, 9.824, 19.185], [8.079, 6.54, 19.378], [6.856, 4.968, 19.312], [6.853, 3.056, 22.974], [2.8, 8.051, 15.096], [8.115, 3.121, 19.211], [0.155, 4.852, 17.902], [0.457, 1.307, 23.401], [5.783, 8.624, 15.652], [2.9, 4.806, 23.34], [9.52, 1.307, 21.874], [0.444, 1.502, 17.221], [5.709, 8.31, 23.402], [5.382, 3.055, 21.584], [6.488, 2.774, 18.138], [8.847, 1.24, 19.559], [0.044, 5.048, 15.734], [4.965, 1.378, 17.877], [2.858, 6.558, 21.386], [1.46, 1.485, 19.233], [5.384, 6.558, 21.587], [4.267, 1.306, 21.874], [0.459, 4.809, 23.399], [0.856, 10.09, 17.787], [8.108, 10.057, 21.39], [6.855, 10.057, 22.974], [9.518, 4.807, 21.874], [8.15, 8.307, 23.347], [5.381, 4.748, 17.973], [0.459, 8.304, 23.4], [2.827, 6.606, 19.246], [0.042, 8.271, 17.805], [3.624, 10.253, 17.691], [1.476, 6.519, 17.478], [1.499, 8.226, 19.299], [6.446, 0.042, 18.114], [8.107, 6.557, 21.391], [0.134, 6.556, 21.58], [5.708, 4.806, 23.398], [3.035, 5.307, 14.937], [6.869, 8.018, 19.001], [4.271, 4.806, 21.87], [5.706, 1.306, 23.4], [2.853, 3.052, 21.387], [2.899, 1.308, 23.35], [1.536, 4.899, 19.442], [8.104, 3.06, 21.39], [4.231, 6.4, 17.776], [5.386, 10.058, 21.581], [8.735, 9.291, 17.429], [3.622, 10.214, 15.239], [2.951, 3.123, 15.56], [9.234, 6.481, 17.716], [5.07, 8.506, 17.826], [9.289, 3.296, 17.558], [8.366, 4.285, 15.274], [8.049, 6.449, 14.082], [0.128, 8.065, 15.764], [7.802, 7.497, 16.142], [5.252, 5.597, 10.951], [7.25, 0.206, 15.706], [4.671, 7.004, 14.268], [0.216, 10.139, 14.402], [6.574, 5.317, 16.418], [1.696, 1.193, 15.687], [8.357, 9.012, 14.42], [1.447, 3.329, 17.418]]}, "run_times": ["melt and quench of 2 cells with the learned potential PET-MAD, 64 runs (162 atoms): 2,109 to 5,651 s each on 4 vCPUs (AMD EPYC, Intel Xeon).", "r²SCAN relaxation, 128 runs (162 atoms): 99 to 1,797 s each on 16 vCPUs (AMD EPYC, Intel Xeon).", "HSE06 single point, 4 runs (162 atoms): 420 to 709 s each on 16 vCPUs (AMD EPYC)."]}